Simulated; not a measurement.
{"formula": "Sc2AsSe", "space_group": "P6_3/mmc", "property": "surface energy and work function", "of": {"face": "(0 0 0 1)", "termination": "half a plane of Se, with Sc at 1.73 Å beneath it as cut"}, "method": {"name": "r²SCAN on a slab", "program": "dft", "known_error": "In our r²SCAN tests, work functions were 0.2 eV too low on average and up to 0.7 (37 faces of 16 crystals), and five elements' mean surface energies within 21% of measurement; compounds' are untested."}, "notes": ["The surface stress is rough: in our test on one face of a metal, it went from 0.8 to 1.9 N/m with the mesh and the thickness.", "The cut leaves half of one plane on each side, and a face that ends in a whole plane can have very different values.", "The cut breaks 23.5 Sc–Se (2.82 Å) and 7.8 Sc–Sc (3.47 Å) bonds per nm², for the two new faces together.", "The slab is bare and stoichiometric. A learned potential (PET-OMat) chose its cut and starting positions, from which r²SCAN relaxed it. A reconstruction may have been missed, and no other thickness was tried."], "structure": {"cell": {"a": 3.843, "c": 12.899}, "sites": [["Sc", "4f", "1/3", "2/3", 0.6156], ["As", "2a", 0, 0, 0], ["Se", "2c", "1/3", "2/3", 0.25]], "relaxed_in": "r²SCAN", "starting_structure": "a calculated one from the Alexandria database", "slab": {"atoms": 16, "thickness_A": 12.9, "surface_cell": {"a": 3.84, "b": 6.66, "gamma": 90.0}}}, "values": {"surface_energy_J_per_m2": 1.21, "work_function_eV": 4.48, "tensile_surface_stress_averaged_over_directions_N_per_m": -0.2, "outer_atoms_move_out_from_slab_middle_A": {"Se": -0.1}}, "ground_state": {"method": "r²SCAN", "program": "dft", "energy_above_hull_meV_per_atom": 0, "magnetic_order": "none"}, "run_times": {"this_property": ["The learned potential PET-OMat, first guess at the structure, which DFT may not use (8 atoms): 8 s on 4 vCPUs (AMD EPYC).", "The learned potential PET-OMat, screening and relaxations of candidate slabs, 3 runs (at most 112 atoms): from 29 s (1 face) to 2.8 min (13 faces) on 16 vCPUs (AMD EPYC), summing to 4.3 min.", "r²SCAN relaxation in a fixed cell (32 atoms, 30 k-points, cell with vacuum, 4 steps): 1.9 min on 4 vCPUs (Intel Xeon 6975P-C).", "r²SCAN single point, 3 runs: from 81 s (8 atoms, 1,500 k-points) to 2.5 min (32 atoms, 75 k-points, cell with vacuum) on 4 vCPUs (Intel Xeon), summing to 5.9 min.", "r²SCAN relaxation in a fixed cell (16 atoms, 60 k-points, cell with vacuum, 5 steps): 58 s on 4 vCPUs (AMD EPYC 9R45).", "r²SCAN relaxation in a fixed cell (32 atoms, 30 k-points, cell with vacuum, 4 steps): 83 s on 16 vCPUs (AMD EPYC).", "r²SCAN single point, 2 runs (cell with vacuum): 41 s (16 atoms, 135 k-points) and 3.3 min (32 atoms, 75 k-points) on 4 vCPUs (AMD EPYC 9R45).", "r²SCAN single point (16 atoms, 810 k-points): 28 s on 16 vCPUs (AMD EPYC).", "Together these used 2.5 vCPU-hours.", "These runs were for 3 cuts of its faces together."]}}